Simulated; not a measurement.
{"material": "amorphous Sb₁₄Ga₁₀Te₅₉.₃Se₁₆.₇", "family": "chalcogenide glasses", "design": {"Ge": 0, "As": 0, "Sb": 14, "Si": 0, "Ga": 10, "chalcogens": {"Te": 78, "Se": 22}}, "nominal_atomic_percent": {"Sb": 14, "Ga": 10, "Te": 59.28, "Se": 16.72}, "method": "One small cell of this glass, which a learned potential quenched from the melt. r²SCAN-D3 in the DFT code relaxed the atoms without spin, in a cell whose volume the potential had set, and HSE06 was run on the result. A gap lies between a cell's highest filled and lowest empty levels at Γ. The gap without tail states leaves about four orbitals per hundred atoms out of each band. The formation energy is from the elements' crystals, with no correction. The quench is many orders of magnitude faster than any real melt's, and the glass has no hydrogen or pores, so a deposited film may be denser or lighter. This composition may crystallise or unmix when it is really melted. In tests r²SCAN-D3 lowered the potential's resting cells by 20 to 75 meV/atom, so the potential's structures are approximate. No glass with Sb and without Ge was compared with measurements. In such selenides this potential has given Sb four Se at 2.72 Å, where measured Ge–Ga–Sb–Se glasses have three at 2.58 Å, so this network may be its artefact.", "check_against_measurements": "None of these values has been checked against measurements.", "atoms_in_the_cell": {"Ga": 8, "Sb": 10, "Se": 13, "Te": 46}, "shows_crystalline_order": false, "formation_energy_ev_per_atom": -0.09, "r2scan_gap_ev": 0.169, "r2scan_gap_without_tail_states_ev": 0.777, "hse06_gap_ev": 0.294, "hse06_gap_without_tail_states_ev": 1.027, "relaxation": {"converged": true, "steps": 30, "energy_change_ev": -2.974, "largest_force_left_ev_per_angstrom": 0.048}, "structure_from_the_learned_potential": {"cubic_cell_side_angstrom": 13.703, "positions_angstrom": {"Ga": [[5.24, 7.033, 1.489], [12.602, 6.66, 7.52], [13.174, 4.718, 4.364], [11.048, 1.687, 2.818], [7.582, 7.284, 12.45], [0.57, 7.581, 4.413], [8.744, 6.846, 8.82], [12.584, 5.813, 10.668]], "Sb": [[13.335, 4.967, 0.746], [8.382, 10.806, 11.079], [5.181, 3.609, 4.375], [13.44, 12.587, 7.606], [5.187, 7.185, 9.739], [7.275, 10.516, 1.367], [12.68, 1.381, 11.789], [13.387, 2.872, 7.926], [6.456, 0.498, 1.5], [2.74, 2.036, 1.055]], "Se": [[2.076, 13.299, 0.248], [7.499, 5.703, 10.596], [11.733, 4.719, 6.339], [7.14, 7.126, 5.042], [7.081, 5.884, 0.573], [11.088, 7.404, 9.331], [5.18, 12.05, 0.806], [5.783, 8.88, 2.905], [13.248, 2.695, 3.027], [1.583, 5.541, 5.155], [13.284, 6.909, 12.689], [12.475, 6.658, 2.992], [13.307, 8.613, 6.349]], "Te": [[5.061, 2.038, 13.194], [4.332, 0.921, 8.35], [1.045, 3.194, 12.449], [1.691, 13.288, 5.626], [8.129, 5.335, 6.726], [12.425, 11.307, 12.148], [3.671, 5.095, 2.444], [9.798, 8.692, 1.677], [3.57, 5.89, 11.791], [10.839, 11.94, 9.732], [8.267, 1.174, 10.909], [4.454, 5.121, 7.818], [5.075, 10.785, 5.78], [0.914, 5.7, 8.96], [3.979, 11.221, 8.47], [6.476, 12.894, 10.31], [8.275, 2.683, 8.499], [9.111, 12.455, 7.356], [2.003, 9.317, 3.119], [0.032, 12.856, 1.784], [6.569, 1.409, 6.713], [9.744, 10.014, 6.284], [10.619, 12.631, 2.889], [2.894, 11.692, 11.199], [11.669, 0.892, 6.727], [1.891, 2.315, 5.959], [7.445, 9.067, 8.435], [4.247, 3.307, 9.873], [4.42, 0.975, 3.503], [9.564, 7.159, 4.197], [4.059, 8.218, 5.883], [0.773, 10.03, 10.719], [2.742, 8.673, 8.385], [9.043, 12.417, 13.379], [11.993, 10.875, 4.785], [0.899, 0.654, 9.634], [9.322, 2.411, 4.629], [10.23, 1.985, 0.32], [11.355, 3.452, 10.325], [7.902, 12.148, 3.726], [0.126, 10.136, 1.22], [10.52, 4.71, 0.442], [9.98, 8.36, 12.553], [7.577, 3.568, 2.836], [3.37, 8.022, 13.534], [5.954, 9.33, 12.166]]}}, "structure_relaxed_by_dft": {"cubic_cell_side_angstrom": 13.703, "positions_angstrom": {"Ga": [[4.747, 6.832, 1.454], [12.49, 6.791, 7.646], [13.206, 4.833, 4.729], [11.141, 1.716, 3.28], [7.463, 7.133, 12.825], [0.724, 7.665, 4.641], [8.766, 6.893, 8.991], [12.495, 5.843, 10.774]], "Sb": [[13.373, 5.07, 0.685], [8.253, 10.503, 10.956], [5.268, 3.748, 3.994], [13.084, 12.605, 7.605], [5.282, 7.432, 9.856], [7.24, 10.875, 1.296], [13.074, 0.855, 11.986], [13.081, 2.96, 8.259], [6.519, 0.87, 1.132], [2.637, 2.233, 0.65]], "Se": [[1.448, 13.423, 13.296], [7.621, 5.788, 10.783], [11.515, 4.92, 6.474], [7.374, 6.806, 5.117], [6.186, 5.429, 0.178], [11.06, 7.505, 9.532], [5.176, 12.319, 0.78], [5.997, 8.354, 2.834], [13.434, 2.683, 3.607], [1.615, 5.625, 5.56], [13.251, 7.049, 12.762], [12.673, 6.667, 3.19], [13.43, 8.762, 6.574]], "Te": [[4.87, 2.093, 12.78], [4.056, 1.286, 7.75], [0.932, 3.321, 12.283], [1.376, 13.008, 5.438], [7.931, 5.248, 7.089], [12.446, 11.256, 11.958], [3.241, 4.849, 2.36], [9.803, 8.896, 2.358], [3.239, 6.239, 11.559], [10.831, 11.229, 9.336], [8.57, 0.683, 11.164], [4.459, 5.54, 7.818], [5.543, 11.019, 5.53], [0.753, 5.848, 9.052], [4.089, 11.355, 8.216], [6.648, 12.66, 10.154], [8.123, 2.417, 8.792], [9.095, 12.141, 7.3], [2.113, 9.402, 3.307], [0.628, 12.97, 2.031], [6.741, 1.298, 6.739], [9.52, 9.72, 5.962], [10.831, 12.691, 3.084], [3.043, 11.457, 10.938], [11.38, 1.018, 6.939], [1.728, 1.985, 5.63], [7.422, 9.042, 8.356], [4.248, 3.393, 9.526], [4.726, 1.072, 3.289], [9.929, 6.824, 4.179], [4.534, 8.536, 5.153], [0.717, 10.073, 10.461], [3.203, 8.699, 8.035], [9.229, 12.16, 13.26], [12.014, 10.774, 5.105], [0.891, 0.645, 9.466], [9.186, 2.858, 4.486], [10.938, 1.759, 0.638], [11.335, 3.463, 10.507], [8.098, 12.686, 3.52], [13.562, 10.358, 1.714], [10.606, 4.513, 0.448], [9.879, 7.809, 13.517], [7.605, 4.02, 2.339], [3.134, 8.111, 13.532], [5.967, 9.305, 12.387]]}}, "run_times": ["a learned potential's quench at 0.5 K/ps in LAMMPS, 4 melts to a run, 4 runs (400 to 401 atoms): 5,870 to 5,955 s each on 4 vCPUs (AMD EPYC).", "a learned potential's quench of 6 small cells in LAMMPS (83 atoms): 280 s on 4 vCPUs (AMD EPYC).", "r²SCAN-D3 relaxation, 6 runs (77 to 83 atoms): 242 to 590 s each on 16 vCPUs (AMD EPYC, Intel Xeon).", "r²SCAN-D3 single point, 6 runs (77 to 83 atoms): 12 to 34 s each on 16 vCPUs (AMD EPYC, Intel Xeon).", "HSE06 single point, 6 runs (77 to 83 atoms): 27 to 60 s each on 16 vCPUs (AMD EPYC, Intel Xeon)."]}